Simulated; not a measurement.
{"formula": "K2(N3)Br", "space_group": "P4/mbm", "property": "band gap", "method": {"name": "HSE06, without phonons or spin–orbit coupling, but for the values that name the coupling", "program": "dft"}, "notes": ["The remaining notes are on the crystal's structure and ground state.", "r²SCAN makes azides too stable beside N₂. So an azide can seem stable though the real one would release energy by giving off N₂."], "structure": {"cell": {"a": 5.887, "c": 7.416}, "sites": [["K", "4e", 0, 0, 0.2521], ["N", "2c", 0, 0.5, 0.5], ["N", "4h", 0.1411, 0.6411, 0.5], ["Br", "2d", 0, 0.5, 0]], "relaxed_in": "r²SCAN", "starting_structure": "a calculated one, made by putting other elements into a structure from the Materials Project or the Crystallography Open Database and relaxing it with the learned potential PET-OMat"}, "values": {"band_gap_eV": 5.06, "gap_type": "direct", "valence_top_at": "Z", "conduction_bottom_at": "Z", "least_direct_gap_eV": 5.06, "band_gap_with_spin_orbit_eV": 5.07}, "ground_state": {"method": "r²SCAN", "program": "dft", "energy_above_hull_meV_per_atom": 13, "band_gap_eV": 4.42, "magnetic_order": "none"}, "notes_on_the_results": {"notes": ["The gap with spin–orbit coupling is HSE06's, plus the 0.01 eV that the coupling adds to the gap in r²SCAN on this structure."], "on_the_method": {"known_error": "In our tests on ten ionic halides to which it gave 4 to 6 eV, HSE06 was 1.1 to 2.6 eV narrower than the measured band gap."}}, "run_times": {"this_property": ["HSE06 single point (12 atoms, 32 k-points): 20 s on 16 vCPUs (Intel Xeon).", "r²SCAN+SOC single point with band energies (12 atoms, 36 k-points, with a search for the band edges over many further k-points): 6 s on 16 vCPUs (AMD EPYC).", "Together these used 6.9 vCPU-minutes.", "Of these, the runs added for a study of the band edges with spin–orbit coupling (methods run: r²SCAN+SOC) used 96 vCPU-seconds.", "A calculation may also rest on runs that weren't added for it."]}}